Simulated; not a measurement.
{"formula": "CaMg2SbAs", "space_group": "P3m1", "property": "lattice thermal conductivity", "of": {"temperature_K": 600}, "method": {"name": "the phonons' Boltzmann equation with three-phonon, four-phonon and isotope scattering, and wave-like tunnelling between branches, on forces from r²SCAN+rVV10", "program": "The DFT code, phono3py 4.13 and FourPhonon 1.3, with our own scripts for the force constants", "known_error": "In our test of r²SCAN near 300 K on 44 crystals that are bonded in three dimensions, it lay typically 13% above single crystals' measured values and 50% above polycrystals', and one in ten was off by a factor of 2."}, "notes": ["Sb and As are ordered here on sites with like surroundings, over which a real sample may mix them at random. The conductivity is the ordered model's. Scattering by disorder is left out, so the disordered alloy's may be several times lower, above all where it mixes unlike masses.", "The conductivity is a mean over directions, for the perfect lattice as it is at 0 K, whether or not that survives to this temperature.", "The force constants were fitted to the forces in 166 randomly displaced supercells, with Born charges found by perturbation theory with r²SCAN.", "The strongest bonds set the cubic forces' share, which says little of a loosely held atom.", "The carriers' medians are weighted by the heat that each mode carries, and that of the free path needn't be the product of the other two. These medians follow whichever modes still carry the heat, so more scattering can raise them.", "Branches are counted from the lowest at each wavevector.", "The phonons' mesh has 2,601 wavevectors, and a listed mode's share of the heat is that of all its equivalent wavevectors together. The modes nearest Γ also stand for the longer waves that the mesh misses, so their shares, and those of the lowest frequencies, depend on the mesh.", "Tunnelling between branches is in the conductivity, and is left out of the shares of the heat and of the medians.", "An element's sites are numbered in the order in which the structure lists them.", "Wavevectors q are in the reciprocal axes of the conventional cell.", "The values leave out spin–orbit coupling.", "The remaining notes are on the crystal's structure and ground state.", "The gap in r²SCAN+rVV10 is typically 20 to 30% too narrow, by our tests.", "With spin–orbit coupling a gap in r²SCAN+rVV10 is usually too narrow, so it needn't be nearer the real one than the gap without."], "structure": {"cell": {"a": 4.494, "c": 7.31}, "sites": [["Ca", "1a", 0, 0, 0], ["Mg", "1b", "1/3", "2/3", 0.3447], ["Mg", "1c", "2/3", "1/3", 0.6075], ["Sb", "1b", "1/3", "2/3", 0.7442], ["As", "1c", "2/3", "1/3", 0.2387]], "relaxed_in": "r²SCAN+rVV10", "starting_structure": "a calculated one from the Open Quantum Materials Database"}, "values": {"conductivity_W_per_m_K": 2.2, "conductivity_by_axis_W_per_m_K": {"a": 2.3, "b": 2.3, "c": 2.0}, "isotopically_pure_conductivity_W_per_m_K": 2.2, "conductivity_in_100_nm_grains_W_per_m_K": 1.7, "conductivity_by_axis_within_one_100_nm_grain_W_per_m_K": {"a": 1.8, "b": 1.8, "c": 1.4}, "frequency_below_which_heat_is_carried_in_100_nm_grains_cm-1": {"50%": 65, "90%": 130}, "percent_of_heat_by_the_lowest_three_branches_in_100_nm_grains": 74, "lattice_thermal_diffusivity_mm2_per_s": 1.4, "isochoric_heat_capacity_MJ_per_m3_K": 1.59, "heat_carriers": {"median_free_path_nm": 17, "median_speed_km_per_s": 2.5, "median_lifetime_ps": 5.8, "percent_of_heat_capacity_that_carries_half_the_heat": 1.3}, "frequency_below_which_heat_is_carried_cm-1": {"50%": 53, "90%": 121}, "percent_of_heat_by_frequency_cm-1": {"0 to 20": 3, "20 to 40": 32, "40 to 60": 20, "60 to 80": 16, "80 to 100": 10, "100 to 120": 8, "120 to 140": 5, "140 to 160": 1, "over 160": 4}, "percent_of_heat_by_branch": {"1": 30, "2": 22, "3": 28, "4": 7, "5": 7, "6": 2, "7 to 15": 5}, "modes_that_carry_the_most_heat": [{"branch": 3, "at": "q = (1/17, 0, 0)", "equivalent_wavevectors": 6, "frequency_cm-1": 25, "speed_km_per_s": 5.0, "lifetime_ps": 30, "percent_of_heat": 4.8}, {"branch": 3, "at": "q = (0, 0, 1/9)", "equivalent_wavevectors": 2, "frequency_cm-1": 24, "speed_km_per_s": 4.7, "lifetime_ps": 60, "percent_of_heat": 3.1}, {"branch": 2, "at": "q = (1/17, 0, 1/9)", "equivalent_wavevectors": 6, "frequency_cm-1": 21, "speed_km_per_s": 2.9, "lifetime_ps": 51, "percent_of_heat": 2.4}, {"branch": 1, "at": "q = (1/17, 0, 1/9)", "equivalent_wavevectors": 6, "frequency_cm-1": 21, "speed_km_per_s": 2.8, "lifetime_ps": 50, "percent_of_heat": 2.3}, {"branch": 3, "at": "q = (0, 1/17, 1/9)", "equivalent_wavevectors": 6, "frequency_cm-1": 35, "speed_km_per_s": 4.8, "lifetime_ps": 17, "percent_of_heat": 2.3}, {"branch": 1, "at": "q = (0, 1/17, 1/9)", "equivalent_wavevectors": 6, "frequency_cm-1": 21, "speed_km_per_s": 2.9, "lifetime_ps": 37, "percent_of_heat": 1.7}, {"branch": 1, "at": "q = (1/17, 0, 0)", "equivalent_wavevectors": 6, "frequency_cm-1": 15, "speed_km_per_s": 2.8, "lifetime_ps": 29, "percent_of_heat": 1.5}, {"branch": 1, "at": "q = (1/17, 1/17, 2/9)", "equivalent_wavevectors": 12, "frequency_cm-1": 38, "speed_km_per_s": 2.5, "lifetime_ps": 27, "percent_of_heat": 1.4}], "heat_capacity_weighted_anharmonic_linewidth_percent_of_frequency": 3.1, "cubic_forces_at_classical_thermal_displacements_percent_of_harmonic": 27, "four_phonon_percent_of_heat_carrying_phonons_scattering": 10, "tunnelling_percent_of_conductivity": 5}, "ground_state": {"method": "r²SCAN+rVV10", "program": "dft", "energy_above_hull_meV_per_atom": 24, "magnetic_order": "none"}, "notes_on_the_results": {"notes": ["The conductivity would be 12% higher without four-phonon scattering, and 1% lower in the relaxation-time approximation.", "Our own correction for the longest sound waves, which phono3py's mesh samples poorly, gives 9% of the conductivity.", "The grains' walls are taken to scatter every phonon. The conductivity in grains includes 0.12 W/(m K) of tunnelling, which was calculated again with the walls' scattering added to the modes' widths. The values by axis within one grain include tunnelling.", "Tunnelling isn't calculated again for the mean values without four-phonon scattering and with one isotope of each element, but is held at 0.12 W/(m K).", "By the fitted force constants, the lowest optical mode at Γ is 97 cm⁻¹, moving the atoms mostly perpendicular to c, with 48% of its kinetic energy on As, 39% on Sb and 13% on Mg; and the lowest mode of the waves that double the cell, at A, is 60 cm⁻¹, moving the atoms mostly perpendicular to c, with 77% of its kinetic energy on Sb and 14% on Mg (12% on Mg2). A mode can be low because its atoms are heavy, so these shares needn't show which atom is held most loosely.", "A separate calculation of its harmonic spectrum, by frozen waves, found no imaginary mode at its own wavevectors."]}, "run_times": {"this_property": ["Drawing of randomly displaced supercells: 1 s on 4 vCPUs (AMD EPYC).", "r²SCAN+rVV10 single point, 100 runs: from 7 s (30 atoms, 2×2×2 k-mesh) to 19 s (30 atoms, 3×3×3 k-mesh) on 16 vCPUs (AMD EPYC), summing to 16 min.", "r²SCAN+rVV10 single point, 70 runs: from 12 s (20 atoms, 2×2×2 k-mesh) to 18 s (25 atoms, 8 k-points) on 4 vCPUs (AMD EPYC), summing to 17 min.", "r²SCAN DFPT permittivity and Born charges with their ground state (5 atoms, 144 k-points, 405-point k-mesh for the density and further k-points of its own for the field's response): 63 s on 4 vCPUs (AMD EPYC).", "phono3py and FourPhonon, phonon Boltzmann transport with three-phonon scattering and randomly sampled four-phonon processes, after a fit of force constants to given forces (5 atoms, 2,601 three-phonon q-points): 3.5 min on 16 vCPUs (AMD EPYC).", "Together these used 6.3 vCPU-hours."]}}